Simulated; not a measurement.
{"formula": "Ti4Ru3Rh", "space_group": "Pmmm", "property": "Bader charges", "method": {"name": "r²SCAN, with Bader's analysis of the density", "program": "our DFT code", "known_error": "In our tests on over 100 crystals, our DFT code's and VASP's mean charges of an element differed by 0.01 e in the median, and by about 0.3 e at most, in perchlorates, where our DFT code's match a calculation with all the electrons."}, "notes": ["A Bader charge is not an oxidation state: in a salt it's usually smaller, and in an alloy it also counts how the atoms share the space.", "Our own script averages the atoms' charges, and gives any maximum of the density on a bond between two like atoms of a non-metal or metalloid to those atoms.", "Electrons between the atoms, as in an electride, count as an atom's unless the density has a maximum there."], "structure": {"cell": {"a": 3.089, "b": 4.33, "c": 8.652}, "sites": [["Ti", "1a", 0, 0, 0], ["Ti", "1c", 0, 0, 0.5], ["Ti", "2r", 0, 0.5, 0.2464], ["Ru", "1f", 0.5, 0.5, 0], ["Ru", "2s", 0.5, 0, 0.2519], ["Rh", "1h", 0.5, 0.5, 0.5]], "relaxed_in": "r²SCAN", "starting_structure": "a calculated one from the Alexandria database"}, "values": {"mean_charges_e": {"Ti": 1.45, "Ru": -1.45, "Rh": -1.47}, "mean_basin_volumes_Å3": {"Ti": 9.2, "Ru": 19.8, "Rh": 19.7}}, "ground_state": {"method": "r²SCAN", "program": "our DFT code", "energy_above_hull_meV_per_atom": 7, "magnetic_order": "none"}, "run_times": {"this_property": ["Our DFT code, r²SCAN single point with Bader charges (8 atoms, 704 k-points): 27 s on 4 vCPUs (AMD EPYC)."]}}